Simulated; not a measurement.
{"formula": "Rb4CuGe2O7", "space_group": "P-1", "property": "orbital make-up of the electronic states", "method": {"name": "r²SCAN+U (U = 3 eV on Cu), with Löwdin's projections of the states", "program": "our DFT code", "known_error": "In our tests on eleven compounds of Cr to Ni, VASP's U, which acts on other orbitals than our DFT code's, gave the d states 1 to 9 points more of the valence edge, in one made the lowest empty state another band's, and moved the d states' centre up by up to 0.4 eV and the anion's p down by up to 0.6 in the five where those were compared, while another choice of orbitals often changes a share by 10 to 60% of itself."}, "notes": ["Our DFT code projects the states on free atoms' orbitals, made orthogonal by Löwdin's method, and our own script averages over energy, so counts and shares are approximate.", "A shell's centre is the mean energy of the middle 80% of its filled states, over all its element's atoms, and its marks are the means around their 10% and 90% points. Its count includes its share of the bonds, so a formally empty shell has one too.", "What a shell has below the lowest energy that is counted, as in the 2s bands of N, O and F, is left out, so its count can be short.", "Energies are from the valence-band top, and states are counted down to −12 eV, or −17 for Rb 4p and Ge 4s. A shell may have gaps between its marks, so its centre is a mean and needn't be a level. Weight in a distant band can pull a mark far out, and the centre too.", "The U lowers the filled states of the shell that it acts on and raises the empty ones, so these figures depend on its size.", "The shares of the highest filled and the lowest empty state are means over any states that are degenerate with them. Those within 0.3 eV can differ, since a flatter band nearby can outweigh that state.", "The rest of the states lies in shells that aren't named, such as most elements' outer s, or in no orbital, as between the atoms. Most metals' empty p shells aren't projected on, so their neighbours' counts and shares take in part of that weight.", "These states are calculated without spin–orbit coupling, which would split Rb 4p.", "The remaining notes are on the crystal's structure and ground state.", "In our tests on ten oxides and oxychlorides of divalent Cu, the gap in r²SCAN with a U missed measured ones by 0.4 eV on average, and was from 1.0 too narrow to 0.4 too wide.", "r²SCAN+U can choose the wrong magnetic order, or give one to a crystal that really has none."], "caution": "The crystal's structure or ground state is in some doubt; see the notes after the results.", "structure": {"cell": {"a": 6.35, "b": 7.26, "c": 7.279, "alpha": 114.88, "beta": 107.02, "gamma": 99.11}, "sites": [["Rb", "2i", 0.1888, 0.7772, 0.4207], ["Rb", "2i", 0.4452, 0.7252, 0.9536], ["Cu", "1a", 0, 0, 0], ["Ge", "2i", 0.271, 0.2697, 0.4236], ["O", "1h", 0.5, 0.5, 0.5], ["O", "2i", -0.0031, 0.7405, 0.7505], ["O", "2i", 0.2864, 0.2612, 0.6589], ["O", "2i", 0.3025, 0.0456, 0.2181]], "relaxed_in": "r²SCAN+U (U = 3 eV on Cu)", "starting_structure": "a calculated one from the Open Quantum Materials Database"}, "values": {"filled_shells": {"Rb 4p": {"electrons_per_atom": 6.0, "centre_eV": -9.82, "lower_mark_eV": -10.1, "upper_mark_eV": -9.5}, "Cu 3d": {"electrons_per_atom": 9.2, "centre_eV": -3.5, "lower_mark_eV": -5.3, "upper_mark_eV": -1.7}, "Ge 4s": {"electrons_per_atom": 0.5, "centre_eV": -6.85, "lower_mark_eV": -8.3, "upper_mark_eV": -4.2}, "Ge 4p": {"electrons_per_atom": 1.0, "centre_eV": -3.95, "lower_mark_eV": -7.1, "upper_mark_eV": -2.0}, "O 2p": {"electrons_per_atom": 5.1, "centre_eV": -2.27, "lower_mark_eV": -5.3, "upper_mark_eV": -0.9}}, "shares_within_0.3_eV_of_the_valence_band_top_percent": {"O 2p": 76, "Cu 3d": 19, "Ge 4p": 1, "the rest": 3}, "shares_within_0.3_eV_of_the_conduction_band_bottom_percent": {"Cu 3d": 58, "O 2p": 35, "Ge 4p": 2, "the rest": 5}, "shares_of_the_highest_filled_state_percent": {"O 2p": 77, "Cu 3d": 19, "Ge 4p": 1, "the rest": 3}, "shares_of_the_lowest_empty_state_percent": {"Cu 3d": 58, "O 2p": 34, "Ge 4p": 2, "the rest": 5}}, "ground_state": {"method": "r²SCAN+U", "program": "our DFT code", "energy_above_hull_meV_per_atom": 17, "magnetic_order": "antiferromagnetic"}, "notes_on_the_results": {"notes": ["The highest energy at which Rb 4p holds most of the states is −9.38 eV, and the next band begins 1.10 eV above that.", "The remaining notes are on the crystal's structure and ground state.", "The electrons with a U may settle in several states, and this is the lowest that a search found in this cell."]}, "run_times": {"this_property": ["Our DFT code, r²SCAN+U single point with density of states (28 atoms, 48 k-points, 360-point k-mesh for the density of states, spin-polarised): 85 s on 16 vCPUs (AMD EPYC)."]}}